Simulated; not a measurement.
{"formula": "Sc5AsSe4", "space_group": "Immm", "property": "surface energy and work function", "of": {"face": "(0 0 1)", "termination": "ScSe, with Se at 1.92 Å beneath it as cut"}, "method": {"name": "r²SCAN on a slab", "program": "dft", "known_error": "In our r²SCAN tests, work functions were 0.2 eV too low on average and up to 0.7 (37 faces of 16 crystals), and five elements' mean surface energies within 21% of measurement; compounds' are untested."}, "notes": ["The surface stress is rough: in our test on one face of a metal, it went from 0.8 to 1.9 N/m with the mesh and the thickness.", "The cut breaks 19.0 Sc–Se (2.73 Å) bonds per nm², for the two new faces together.", "The slab is bare and stoichiometric. A learned potential (PET-OMat) chose its cut and starting positions, from which r²SCAN relaxed it. A reconstruction may have been missed, and no other thickness was tried."], "structure": {"cell": {"a": 3.865, "b": 5.454, "c": 19.349}, "sites": [["Sc", "2a", 0, 0, 0], ["Sc", "4i", 0, 0, 0.2013], ["Sc", "4i", 0, 0, 0.4045], ["As", "2d", 0.5, 0, 0.5], ["Se", "4j", 0.5, 0, 0.1011], ["Se", "4j", 0.5, 0, 0.3011]], "relaxed_in": "r²SCAN", "starting_structure": "a calculated one from the Alexandria database", "slab": {"atoms": 20, "thickness_A": 19.3, "surface_cell": {"a": 3.87, "b": 5.45, "gamma": 90.0}}}, "values": {"surface_energy_J_per_m2": 0.95, "work_function_eV": 3.07, "tensile_surface_stress_averaged_over_directions_N_per_m": 1.4, "outer_atoms_move_out_from_slab_middle_A": {"Se": 0.11, "Sc": -0.3}}, "ground_state": {"method": "r²SCAN", "program": "dft", "energy_above_hull_meV_per_atom": 20, "magnetic_order": "none"}, "notes_on_the_results": {"notes": ["Another cut of this face gives 0.89 J/m², as the mean of its two sides.", "Another cut of this face gives 0.78 J/m², as the mean of its two sides."]}, "run_times": {"this_property": ["The learned potential PET-OMat, first guess at the structure, which DFT may not use (10 atoms): 12 s on 4 vCPUs (AMD EPYC).", "The learned potential PET-OMat, screening and relaxations of candidate slabs, 3 runs (at most 112 atoms): from 40 s (1 face) to 2.6 min (14 faces) on 16 vCPUs, summing to 4.1 min.", "r²SCAN relaxation in a fixed cell (40 atoms, 21 k-points, cell with vacuum, 5 steps): 40 s on 16 vCPUs (AMD EPYC).", "r²SCAN single point (40 atoms, 40 k-points, cell with vacuum): 4 s on one H100 GPU.", "r²SCAN single point (10 atoms, 960 k-points): 24 s on 16 vCPUs (AMD EPYC).", "r²SCAN relaxation in a fixed cell, 5 runs (cell with vacuum): from 24 s (20 atoms, 70 k-points, 4 steps) to 2.1 min (60 atoms, 20 k-points, 5 steps) on 16 vCPUs (AMD EPYC), summing to 5.4 min.", "r²SCAN single point, 9 runs: from 26 s (20 atoms, 140 k-points, cell with vacuum) to 2.4 min (60 atoms, 42 k-points, cell with vacuum) on 16 vCPUs (AMD EPYC), summing to 9.4 min.", "Together these used 5.3 vCPU-hours and 4 s of an H100.", "These runs were for 6 cuts of its faces together."]}}